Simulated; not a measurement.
{"formula": "WMoSe4", "space_group": "P-6m2", "property": "self-trapping of a carrier as a small polaron", "of": {"carrier": "electron"}, "method": {"name": "r²SCAN+rVV10 supercell at one k-point, searched from several distortions in PBEsol, with the carrier's self-interaction avoided by taking its energy from an orbital of the distorted, neutral cell and its forces from a run with a twentieth of it", "program": "VASP 6.6.1, with our DFT code for the permittivities", "known_error": "In 34 cases in oxides and halides, of which only three were free holes, it agreed with measurement on whether a carrier traps itself."}, "notes": ["A starting distortion around a single atom was calculated for Mo and W, and for no other element.", "The values leave out spin–orbit coupling."], "caution": "The crystal's structure or ground state is in some doubt; see the notes after the results.", "values": {"trapping_energy_eV": 0.0}, "structure": {"cell": {"a": 3.302, "c": 13.122}, "sites": [["W", "1a", 0, 0, 0], ["Mo", "1d", "1/3", "2/3", 0.5], ["Se", "2g", 0, 0, 0.3736], ["Se", "2h", "1/3", "2/3", 0.1269]], "relaxed_in": "r²SCAN+rVV10", "starting_structure": "a calculated one from the Alexandria database"}, "ground_state": {"method": "r²SCAN+rVV10", "program": "our DFT code", "energy_above_hull_meV_per_atom": 1, "magnetic_order": "none"}, "notes_on_the_results": {"notes": ["The supercell has 54 atoms, and its images lie 9.9 Å apart. In that cell, at one mean-value k-point, away from Γ, VASP relaxed three starting distortions with PBEsol, in which none bound the electron, and then the likeliest of them with r²SCAN+rVV10. In r²SCAN+rVV10, at that k-point, the undistorted cell's lowest empty orbital is 59% on Mo, 22% on Se and 19% on W, counting only what lies within spheres about the atoms, which would miss much of it if it is s-like.", "No self-trapped electron was found. From the likeliest starting structure it spread too far to count as localised in both functionals, even when the forces that it exerts on the atoms were artificially increased. So the trapping energy is given as 0. A large polaron, wider than the cell, isn't ruled out.", "The remaining notes are on the crystal's structure and ground state.", "At its size, the gap in r²SCAN+rVV10 is typically 20 to 40% too narrow, by our tests, and can be under half the real one."]}, "run_times": {"this_property": ["Our DFT code, r²SCAN single point, 2 runs (6 atoms): 7 s (98 k-points) and 10 s (363 k-points) on 4 vCPUs (AMD EPYC).", "Our DFT code, r²SCAN single point with band energies, 2 runs (6 atoms, 98 k-points): 7 s (bands at 70 k-points) and 16 s (bands at 18 k-points) on 4 vCPUs.", "Our DFT code, r²SCAN DFPT Γ-point phonons, permittivity and Born charges with their ground state (6 atoms, 300 k-points, further k-points of its own for the field's response): 34 s on 16 vCPUs (AMD EPYC)."]}}